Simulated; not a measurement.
{"formula": "Ba3Ta4O12", "space_group": "Im-3m", "property": "Bader charges", "method": {"name": "r²SCAN, with Bader's analysis of the density", "program": "our DFT code", "known_error": "In our tests on over 100 crystals, our DFT code's and VASP's mean charges of an element differed by 0.01 e in the median, and by about 0.3 e at most, in perchlorates, where our DFT code's match a calculation with all the electrons."}, "notes": ["A Bader charge is not an oxidation state: in a salt it's usually smaller, and in an alloy it also counts how the atoms share the space.", "Our own script averages the atoms' charges, and gives any maximum of the density on a bond between two like atoms of a non-metal or metalloid to those atoms.", "Electrons between the atoms, as in an electride, count as an atom's unless the density has a maximum there.", "The values leave out spin–orbit coupling."], "values": {"mean_charges_e": {"Ba": 1.57, "Ta": 2.81, "O": -1.33}, "mean_basin_volumes_Å3": {"Ba": 20.5, "Ta": 9.6, "O": 13.4}}, "structure": {"cell": {"a": 8.09}, "sites": [["Ba", "6b", 0, 0.5, 0.5], ["Ta", "8c", 0.25, 0.25, 0.25], ["O", "24h", 0, 0.2538, 0.2538]], "relaxed_in": "r²SCAN", "starting_structure": "a calculated one from the Alexandria database"}, "ground_state": {"method": "r²SCAN", "program": "our DFT code", "energy_above_hull_meV_per_atom": 26, "magnetic_order": "none"}, "run_times": {"this_property": ["Our DFT code, r²SCAN single point with Bader charges (19 atoms, 7×7×7 k-mesh): 26 s on 4 vCPUs (AMD EPYC)."]}}